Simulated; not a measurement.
{"formula": "ScMg2Pt", "space_group": "Cmcm", "property": "plasma frequency and Fermi velocity", "method": {"name": "r²SCAN", "program": "The DFT code and BoltzTraP2 26.3.1", "known_error": "In our tests on 28 metals, its plasma frequencies missed the measured ones by 13% in the median and were mostly too high, most of all in the magnets Fe and FeSn, at 1.7 and 2.6 times the measured."}, "notes": ["BoltzTraP2 interpolated the bands from 1571 irreducible k-points. The sums over the Fermi surface are at 300 K, without spin–orbit coupling. The plasma frequency is Drude's, unscreened. All electrons are taken to have one mean free path λ, which isn't calculated. Correlations that make electrons heavier are left out."], "structure": {"cell": {"a": 4.077, "b": 9.488, "c": 8.261}, "sites": [["Sc", "4c", 0, 0.0569, 0.25], ["Mg", "8f", 0, 0.3508, 0.0585], ["Pt", "4c", 0, 0.7519, 0.25]], "relaxed_in": "r²SCAN", "starting_structure": "a calculated one from the Alexandria database"}, "values": {"plasma_frequency_eV": 3.91, "rms_fermi_velocity_1e5_m_per_s": 4.86, "resistivity_times_mean_free_path_1e-16_ohm_m2": 16.5, "lowest_plasma_frequency_eV": 3.15, "highest_plasma_frequency_eV": 4.42, "resistivity_times_mean_free_path_along_best_axis_1e-16_ohm_m2": 12.8, "resistivity_times_mean_free_path_along_worst_axis_1e-16_ohm_m2": 23.7}, "ground_state": {"method": "r²SCAN", "program": "dft", "energy_above_hull_meV_per_atom": 19, "magnetic_order": "none"}, "notes_on_the_results": {"notes": ["The plasma frequency is 4.42 eV along a, 4.05 along c and 3.15 along b, with a root mean square of 3.91. On their own k-mesh, these sums have 0.49 states per eV and atom at the Fermi level.", "The resistivity times λ is 12.8 × 10⁻¹⁶ Ω m² along a, 16.4 along c and 23.7 along b, with a harmonic mean of 16.5."]}, "run_times": {"this_property": ["r²SCAN single point with band energies (8 atoms, 320 k-points, bands at 90 k-points): 20 s on 4 vCPUs (AMD EPYC).", "r²SCAN single point with band energies, 6 runs (8 atoms, 320 k-points): from 10 s (bands at 238 k-points) to 28 s (bands at 1,571 k-points) on 16 vCPUs (AMD EPYC), summing to 88 s.", "BoltzTraP2, band interpolation and Boltzmann transport, 4 runs (8 atoms, 6 bands): from 5 s (90 irreducible k-points) to 20 s (1,571 irreducible k-points) on 4 vCPUs (AMD EPYC), summing to 38 s.", "Together these used 27 vCPU-minutes."]}}